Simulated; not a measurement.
{"formula": "HgGeSe", "space_group": "P3m1", "property": "band gap", "method": {"name": "HSE06, without phonons or spin–orbit coupling, but for the values that name the coupling", "program": "dft"}, "notes": ["HSE06's band edges were sought on its k-mesh, at points where the ground state's bands lie at or near their edges, and where its own levels pointed to a narrower gap. So a place that symmetry doesn't fix is usually taken from those bands, and is only rough.", "The change that spin–orbit coupling makes to the gap is from HSE06 made self-consistent with it.", "In our tests on 16 gaps under 4 eV, HSE06 with the coupling was 0.2 eV narrower than measured on average, and it can be 1 eV narrower in an ionic crystal.", "Coordinates of k are in the reciprocal axes of the conventional cell."], "structure": {"cell": {"a": 3.623, "c": 7.21}, "sites": [["Hg", "1a", 0, 0, 0], ["Ge", "1b", "1/3", "2/3", 0.3781], ["Se", "1c", "2/3", "1/3", 0.5767]], "relaxed_in": "r²SCAN+rVV10", "starting_structure": "a calculated one from the Alexandria database"}, "values": {"band_gap_eV": 0.33, "gap_type": "indirect", "valence_top_at": "near k = (0.04, 0, 0)", "conduction_bottom_at": "M", "least_direct_gap_eV": 1.37, "least_direct_gap_at": "Γ", "band_gap_with_spin_orbit_eV": 0.21, "least_direct_gap_with_spin_orbit_eV": 1.31}, "ground_state": {"method": "r²SCAN+rVV10", "program": "dft", "energy_above_hull_meV_per_atom": 97, "band_gap_eV": 0.17, "band_gap_with_spin_orbit_eV": 0.06, "magnetic_order": "none"}, "notes_on_the_results": {"notes": ["The remaining notes are on the crystal's structure and ground state.", "Another structure of this formula, one from Alexandria in space group P2_1/m, lies 25 meV per atom below the crystal."], "on_the_method": {"known_error": "In our tests on 27 semiconductors to which it gave under 1 eV, HSE06 missed the measured gap by 0.2 eV on average."}}, "run_times": {"this_property": ["HSE06 single point with band energies, 2 runs (3 atoms): 13 s (75 k-points, bands at 3 k-points) and 26 s (243 k-points, bands at 4 k-points) on 16 vCPUs (AMD EPYC).", "HSE06+SOC single point with band energies (3 atoms, 75 k-points, bands at 3 k-points): 58 s on 16 vCPUs (AMD EPYC).", "Together these used 26 vCPU-minutes."]}}